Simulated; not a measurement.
{"formula": "Sr3Mn2O7", "space_group": "I4/mmm", "property": "infrared spectrum", "method": {"name": "r²SCAN+U (U = 1.7 eV on Mn), from the harmonic vibrations at Γ and the Born charges, with those charges from Berry phases, and with the electronic permittivity in PBEsol+U (U = 3.9 eV on Mn)", "program": "dft", "known_error": "In our tests of r²SCAN on 200 measured infrared and Raman lines of 41 crystals, half of the frequencies were within 1.6% and nine in ten within 7%, soft ones worst, but no intensity was compared with a measurement; none of those tests was on a magnet."}, "notes": ["By symmetry, the optical modes are 4A1g + B1g + 5Eg, seen in Raman spectra alone; 5A2u + 6Eu, seen in infrared spectra alone; and B2u, seen in neither.", "Only a few kinds of bond are examined in naming a mode's motion, so it may also stretch others.", "The magnetic order has less symmetry than the atoms, and the modes are averaged over its domains, so any splitting that it causes is left out.", "The lines are at their harmonic, transverse frequencies. Stability away from Γ wasn't calculated. Intensities are areas, averaged over directions and for a mole of the formula as it's written. A relative one has the largest as 100, and is null where symmetry forbids the line. Brackets give the direction of the field that is absorbed. Only the main shares of the kinetic energy are given.", "The remaining notes are on the crystal's structure and ground state.", "In our tests on oxides, the gap in r²SCAN with a U missed measured ones by 0.5 eV on average, and was about as often too wide as too narrow.", "r²SCAN+U can choose the wrong magnetic order, or give one to a crystal that really has none."], "caution": "Some of these results are doubtful; see the notes after them.", "values": {"infrared_active_lines": 11, "strongest_line_cm-1": 270, "its_intensity_km_per_mol": 8001, "total_intensity_km_per_mol": 19626, "highest_polar_longitudinal_frequency_cm-1": 688, "lines": [{"frequency_cm-1": 104, "symmetry": "Eg", "relative_intensity": null, "raman_active": true, "kinetic_energy": "Sr 70%, Mn 15%"}, {"frequency_cm-1": 121, "symmetry": "Eu (⊥ c)", "relative_intensity": 0, "raman_active": false, "kinetic_energy": "Sr 99%"}, {"frequency_cm-1": 177, "symmetry": "A1g", "relative_intensity": null, "raman_active": true, "kinetic_energy": "Sr 79%"}, {"frequency_cm-1": 185, "symmetry": "Eu (⊥ c)", "relative_intensity": 8, "raman_active": false, "kinetic_energy": "Sr 46%, Mn 29%, O 25%"}, {"frequency_cm-1": 186, "symmetry": "A2u (∥ c)", "relative_intensity": 0, "raman_active": false, "kinetic_energy": "Sr 93%"}, {"frequency_cm-1": 194, "symmetry": "Eg", "relative_intensity": null, "raman_active": true, "kinetic_energy": "Mn 44%, Sr 29%, O 27%"}, {"frequency_cm-1": 208, "symmetry": "A2u (∥ c)", "relative_intensity": 6, "raman_active": false, "kinetic_energy": "Sr 51%, O 26%, Mn 24%"}, {"frequency_cm-1": 248, "symmetry": "A1g", "relative_intensity": null, "raman_active": true, "kinetic_energy": "Mn 57%, O 23%, Sr 20%"}, {"frequency_cm-1": 270, "symmetry": "Eu (⊥ c)", "relative_intensity": 100, "raman_active": false, "kinetic_energy": "O 69%, Mn 31%", "motion": "stretches Mn–O"}, {"frequency_cm-1": 285, "symmetry": "Eg", "relative_intensity": null, "raman_active": true, "kinetic_energy": "O 73%, Mn 26%", "motion": "stretches Mn–O"}, {"frequency_cm-1": 302, "symmetry": "Eu (⊥ c)", "relative_intensity": 11, "raman_active": false, "kinetic_energy": "O 92%"}, {"frequency_cm-1": 307, "symmetry": "B2u", "relative_intensity": null, "raman_active": false, "kinetic_energy": "O 100%"}, {"frequency_cm-1": 308, "symmetry": "Eu (⊥ c)", "relative_intensity": 23, "raman_active": false, "kinetic_energy": "O 90%"}, {"frequency_cm-1": 314, "symmetry": "Eg", "relative_intensity": null, "raman_active": true, "kinetic_energy": "O 86%"}, {"frequency_cm-1": 319, "symmetry": "B1g", "relative_intensity": null, "raman_active": true, "kinetic_energy": "O 100%"}, {"frequency_cm-1": 366, "symmetry": "A2u (∥ c)", "relative_intensity": 34, "raman_active": false, "kinetic_energy": "O 52%, Mn 48%", "motion": "stretches Mn–O"}, {"frequency_cm-1": 448, "symmetry": "A1g", "relative_intensity": null, "raman_active": true, "kinetic_energy": "O 83%, Mn 16%"}, {"frequency_cm-1": 473, "symmetry": "A2u (∥ c)", "relative_intensity": 14, "raman_active": false, "kinetic_energy": "O 100%", "motion": "stretches Mn–O"}, {"frequency_cm-1": 497, "symmetry": "Eg", "relative_intensity": null, "raman_active": true, "kinetic_energy": "O 100%", "motion": "stretches Mn–O"}, {"frequency_cm-1": 510, "symmetry": "Eu (⊥ c)", "relative_intensity": 47, "raman_active": false, "kinetic_energy": "O 100%", "motion": "stretches Mn–O"}, {"frequency_cm-1": 588, "symmetry": "A1g", "relative_intensity": null, "raman_active": true, "kinetic_energy": "O 81%, Mn 18%", "motion": "stretches Mn–O"}, {"frequency_cm-1": 648, "symmetry": "A2u (∥ c)", "relative_intensity": 2, "raman_active": false, "kinetic_energy": "O 97%", "motion": "stretches Mn–O"}]}, "structure": {"cell": {"a": 3.796, "c": 20.078}, "sites": [["Sr", "2a", 0, 0, 0], ["Sr", "4e", 0, 0, 0.1835], ["Mn", "4e", 0, 0, 0.4035], ["O", "2b", 0, 0, 0.5], ["O", "4e", 0, 0, 0.3086], ["O", "8g", 0, 0.5, 0.0957]], "relaxed_in": "r²SCAN+U (U = 1.7 eV on Mn)", "starting_structure": "a calculated one from the Materials Project"}, "ground_state": {"method": "r²SCAN+U", "program": "dft", "energy_above_hull_meV_per_atom": 13, "magnetic_order": "antiferromagnetic"}, "notes_on_the_results": {"notes": ["HSE06 gave no electronic permittivity. The response to a field didn't converge with the k-points of our usual mesh, and no finer one was run. So PBEsol stood in for HSE06, with a U of 3.9 eV on Mn. In our tests PBEsol+U's value was 8 to 34% above HSE06's in seven magnets, and 81% in one with a narrow gap, so it doesn't compare well with another crystal's in HSE06.", "The Born charges, as means over directions and each element's atoms, are 2.53 for Sr, 6.15 for Mn and −2.84 for O. A line's dipole needn't follow from the mean Born charges, since their principal values run from 1.97 to 3.04 for Sr, from 4.64 to 6.91 for Mn and from −6.23 to −1.24 for O."]}, "run_times": {"this_property": ["r²SCAN+U finite-difference Γ-point phonons with their ground state (24 atoms, 72 k-points, spin-polarised): 16 min on 16 vCPUs (AMD EPYC).", "r²SCAN+U single point with Berry-phase polarisation, 17 runs (24 atoms, 7×7×7 k-mesh, spin-polarised): 2.4 to 9.1 min each on 16 vCPUs (AMD EPYC), summing to 1.7 h.", "HSE06 single point (24 atoms, 36 k-points, spin-polarised): 45 s on 16 vCPUs (AMD EPYC).", "HSE06 DFPT permittivity and Born charges with their ground state (24 atoms, 36 k-points, spin-polarised): 28 min on 32 vCPUs (AMD EPYC).", "PBEsol+U single point (24 atoms, 36 k-points, spin-polarised): 13 s on 4 vCPUs (AMD EPYC).", "PBEsol+U single point (24 atoms, 189 k-points, spin-polarised): 12 s on 16 vCPUs (AMD EPYC).", "PBEsol+U single point with band energies, 2 runs (24 atoms, 189 k-points, spin-polarised): 18 s (bands at 8 k-points) and 31 s (bands at 100 k-points) on 16 vCPUs (AMD EPYC).", "PBEsol+U DFPT permittivity and Born charges with their ground state (24 atoms, 189 k-points, 720-point k-mesh for the field's response in a reduced basis, spin-polarised): 12 min on 32 vCPUs (AMD EPYC).", "Together these used 53 vCPU-hours."]}}